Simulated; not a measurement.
{"formula": "Sr2NF", "space_group": "Fd-3m", "property": "point defect", "of": {"defect": "interstitial N"}, "method": {"name": "r²SCAN supercell at one k-point, searched from several starting structures in PBEsol, corrected for its size, and set against HSE06's band edges", "program": "VASP 6.6.1, with our DFT code for the band edges and the permittivity, and pydefect 0.10.1 for the correction", "known_error": "This sort of defect wasn't checked systematically, but donors' levels deeper than 0.1 eV were 0.4 eV from measured ones on average, and anion vacancies' 0.6 eV; formation energies were 0.5 eV off for Schottky and Frenkel pairs, nearly all in halides, and a like calculation of neutral oxygen vacancies was 0.8 eV off."}, "notes": ["Each charge's spin was chosen in PBEsol, at a k-point that splits degenerate levels, so a higher one may be the true one. Only its likeliest places were calculated, so a lower one may have been missed. Only the nearest neighbours are listed, so longer bonds may be left out. HSE06 often makes so wide a gap too narrow, by a few tenths of an eV or, in the widest, by over 2 eV, so levels may lie further from one edge or both than is given, and one just inside the true gap may be missed. The edges' error also passes into the formation energies of charged states, and of those with a shallow or localised carrier.", "The remaining notes are on the crystal's structure and ground state.", "The gap in r²SCAN is typically 20 to 30% too narrow, by our tests."], "caution": "Some of these results are doubtful; see the notes after them.", "values": {"host_band_gap_eV": 2.45, "stable_charges": null, "transition_levels": [{"charges": "+1/0", "above_valence_band_eV": null, "below_conduction_band_eV": null}, {"charges": "0/-1", "above_valence_band_eV": 1.69, "below_conduction_band_eV": 0.76}, {"charges": "-1/-3", "above_valence_band_eV": 1.69, "below_conduction_band_eV": 0.76}], "formation_energy_with_fermi_level_at_valence_band_top_eV": {"+1": null, "0": 1.59, "-1": 3.27, "-2": 5.28, "-3": 6.65}, "formation_energy_with_fermi_level_in_mid_gap_eV": null, "growth_for_these_energies": {"favours_the_defect": "most", "chemical_potentials_from_elements_at_0_K_eV": {"N": -1.03}, "in_equilibrium_with": ["N₂ gas at 1000 K and 1 bar"]}, "opposite_growth": {"chemical_potentials_from_elements_at_0_K_eV": {"N": -1.53}, "in_equilibrium_with": ["solid SrF₂ from the Materials Project", "solid Sr₂N from the Materials Project"], "adds_to_formation_energy_eV": 0.51}, "unpaired_electrons": {"+1": 0, "0": 1, "-1": 0, "-3": 0}, "capture_of_a_carrier": {"charge_before": -3, "captures": "hole", "zero_phonon_line_eV": 1.38, "relaxation_energy_eV": 0.83, "mean_phonon_energy_meV": 15, "huang_rhys_factor": 54.5, "classical_barrier_to_nonradiative_capture_eV": 0.09, "emission_peak_if_radiative_eV": 0.55, "emission_width_at_300_K_eV": 0.49}}, "structure": {"origin_choice": 2, "cell": {"a": 10.644}, "sites": [["Sr", "32e", 0.2411, 0.2411, 0.2411], ["N", "16c", 0, 0, 0], ["F", "16d", 0.5, 0.5, 0.5]], "relaxed_in": "r²SCAN", "starting_structure": "a calculated one from the Open Quantum Materials Database"}, "ground_state": {"method": "r²SCAN", "program": "our DFT code", "energy_above_hull_meV_per_atom": 0, "magnetic_order": "none"}, "notes_on_the_results": {"notes": ["Charges from +3 to −3 were calculated, in a supercell of 64 atoms whose images lie 10.6 Å apart. There, at one mean-value k-point, away from Γ, VASP relaxed 34 defect structures with PBEsol, and then, with r²SCAN, the best at each charge that the defect held. A relaxation stops, often at its first step in the second functional, once it is predicted to gain under 4 meV more in the first or 8 meV in the second, and that gain is counted. One that runs out of steps may have up to 50 meV left. The size correction (after Kumagai and Oba) uses a static permittivity of 21.", "Aligned by the mean electrostatic potential, HSE06's valence-band top lies 0.51 eV below r²SCAN's, and its conduction-band bottom 0.18 eV above r²SCAN's, whose gap is 1.76 eV with the supercell's settings. Unless it is said below, a deep level stays put while those edges move, so its depth changes by that edge's shift.", "The level (−1/−3) takes more than one electron at once (negative U), and there the charge −2 lies 0.31 eV higher.", "At a charge of −3, it has 4 Sr at 2.48 Å, and 4 F atoms have moved 1.9 to 2.0 Å away from it. At a charge of −1, it has 1 N at 1.36 Å. At a charge of 0, with one unpaired electron and 76% of the atoms' spin on two N, it has 1 N at 1.30 Å. At a charge of +2, with one unpaired electron and 67% of the atoms' spin on two N, it has 1 N at 1.22 Å. At a charge of +3, it has 1 N at 1.19 Å.", "At a charge of +1 it or the atoms near it can rearrange, but the best such structure that was found misses being stable by 0.12 eV where it comes nearest: it has 1 N at 1.25 Å.", "From its element at 0 K, whatever else that would form, it costs 1.03 eV less.", "At a charge of −3 the defect can capture a hole from the valence-band top, which frees 1.38 eV. The atoms then move, by 7.1 amu^½ Å in mass-weighted distance, and give 0.83 eV to phonons, so the emission peaks at 0.55 eV. Of that relaxation, 0.30 eV is the correction for the cell's size, mostly for the ions' polarisation beyond it. The motion and its forces are only those within the cell. By the forces that set off that motion, the phonons' mean energy is 15 meV, and so the Huang–Rhys factor is 54. That makes the band 0.26 eV wide at half its height in the cold, and 0.49 eV at 300 K. The two states' parabolas cross 0.09 eV up, which is the classical barrier to capture without light. Any error in HSE06's gap passes into these energies. This capture is at the level (−2/−3), 1.38 eV above the valence-band top and 1.07 eV below the conduction-band bottom. That isn't among the levels above, since the state at a charge of −2 misses being stable by 0.31 eV where it comes nearest. In that state, with one unpaired electron and 78% of the atoms' spin on one N, it has 4 Sr at 2.36 to 2.58 Å, and 3 F atoms have moved 1.9 to 2.0 Å away from it. Stiff modes rule the phonons' mean energy, so the Huang–Rhys factor is a lower bound. The hole is taken from its band's edge, though by this method it first traps itself in this crystal, by 0.45 eV, which would lower the zero-phonon line by as much. In our tests in GaN, this method's emission peaks were 0.15 to 0.9 eV too low.", "At a charge of +3, +1 and −1 at least one starting structure didn't settle, or rearranged the whole cell, and is left out. The search stops at a charge of +3, though the defect has more electrons to lose. So a level may be missing, and the formation energy too high where the Fermi level is low.", "At a charge of +2, but for the move of the valence-band top to HSE06's, holes are bound hardly more deeply than in the perfect crystal, if at all, and may lie on the host. So that charge isn't counted. The closed shell at a charge of +1 came out unstable beside a stable open one, from whose structure it wasn't started. So a lower form or spin of it may have been missed, and its energy and levels aren't settled. That charge may be the lowest in mid-gap, so the energy there isn't settled. A separate search, for the crystal's doping limits, found this defect lower, with a formation energy at the valence-band top of 0.14 eV at a charge of +1. So which charges are stable isn't settled, nor is any level or energy that this undercuts. Whether a charge more positive than +1 is stable isn't known, since that turns on an energy that this method can't give.", "These numbers aren't settled, and are only for information. The charges that came out stable are +3, +2, 0, −1 and −3. With the Fermi level at the valence-band top, the formation energy came out at −0.41 eV at a charge of +3, −0.30 eV at +2 and 0.76 eV at +1. Counted from the valence-band top, the runs put the level (+3/+2) at 0.11 eV and the level (+2/0) at 0.94 eV. In mid-gap the formation energy came out at 1.59 eV.", "F₂ and N₂ are taken as no richer than at 1000 K and 1 bar, and all else is at 0 K. With the Fermi level less than 0.23 eV below the conduction-band bottom its energy is below zero, so it would form until it had pushed the Fermi level back.", "Another form of this crystal is 2 meV per atom lower, so this one may be unstable to a distortion that this supercell can't hold."]}, "run_times": {"this_property": ["Our DFT code, r²SCAN single point (16 atoms, 3×3×3 k-mesh): 6 s on 4 vCPUs (AMD EPYC).", "Our DFT code, HSE06 single point with band energies (16 atoms, 3×3×3 k-mesh, bands at 2 k-points): 37 s on 16 vCPUs (AMD EPYC).", "Our DFT code, r²SCAN single point with band energies (16 atoms, 4×4×4 k-mesh, bands at 4 k-points): 9 s on 4 vCPUs (AMD EPYC).", "Our DFT code, r²SCAN DFPT Γ-point phonons, permittivity and Born charges with their ground state (16 atoms, 4×4×4 k-mesh, further k-points of its own for the field's response): 23 s on 16 vCPUs (AMD EPYC).", "pydefect, finite-size charge corrections, 45 runs: 2 to 4 s each on 4 vCPUs, summing to 1.8 min.", "Its runs, timed or not, include those on the perfect crystal, and any on an element, but not those behind its hull of competing phases."]}}